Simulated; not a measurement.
{"formula": "Sr3SnO", "space_group": "Pm-3m", "property": "point defect", "of": {"defect": "Nd on Sr's site"}, "method": {"name": "HSE06 supercell at one k-point, with the atoms held where r²SCAN+rVV10 left them after a search in PBEsol, and corrected for its size, with the 4f electrons of Nd held in the core, as many as Nd³⁺ has", "program": "VASP 6.6.1, with our DFT code for the band gap and the permittivities, and pydefect 0.10.1 for the correction", "known_error": "This sort of defect wasn't checked systematically, but donors' levels deeper than 0.1 eV were 0.3 eV from measured ones on average, and anion vacancies' 0.5 eV; any level at which the 4f shell of Nd gains or loses an electron is missing, and so is any charge that needs one; those tests had no host whose gap r²SCAN closes."}, "notes": ["A shallow level's depth isn't the hybrid's own, since the model takes its mass and permittivity from the study in r²SCAN.", "The values leave out spin–orbit coupling."], "caution": "Some of these results are doubtful; see the notes after them.", "values": {"host_band_gap_eV": 0.16, "stable_charges": [1, 0], "transition_levels": [{"charges": "+1/0", "above_valence_band_eV": 0.16, "below_conduction_band_eV": 0.0, "kind": "shallow donor"}]}, "structure": {"cell": {"a": 5.121}, "sites": [["Sr", "3c", 0, 0.5, 0.5], ["Sn", "1a", 0, 0, 0], ["O", "1b", 0.5, 0.5, 0.5]], "relaxed_in": "r²SCAN+rVV10", "starting_structure": "a calculated one from the Materials Project"}, "ground_state": {"method": "r²SCAN+rVV10", "program": "our DFT code", "energy_above_hull_meV_per_atom": 0, "magnetic_order": "none"}, "notes_on_the_results": {"notes": ["Charges from +1 to −1 were calculated, in a supercell of 50 atoms whose images lie 11.5 Å apart. There, at one mean-value k-point, away from Γ, VASP relaxed seven defect structures with PBEsol, and then, with r²SCAN+rVV10, the best at each charge that the defect held. A relaxation stops, often at its first step in the second functional, once it is predicted to gain under 4 meV more in the first or 8 meV in the second, and that gain is counted. One that runs out of steps may have up to 50 meV left. The size correction (after Kumagai and Oba) uses a static permittivity of 47, from our DFT code's perturbation theory with r²SCAN. That functional gives this crystal next to no gap, so the permittivity is a rough one, from a coarse k-mesh that avoids the points of high symmetry.", "VASP then ran HSE06 on two of the defect's structures and on the perfect cell, with the atoms held. Those are the states that were stable in r²SCAN or might become so, and the hybrid hasn't tested any other charge. The valence-band top is the perfect cell's highest level, moved by r²SCAN's step from its k-point to the true top, and the gap of 0.2 eV is HSE06's by our DFT code.", "As the Fermi level rises through the gap, the defect's charge goes from +1 to 0. (+1/0) is shallow: no deeper state of its electron was found, and a hydrogen-like model with a calculated band mass of 0.13 free-electron masses binds it by under 0.01 eV. No negative state was found to be stable in the gap.", "Counting from the valence-band top, the study from r²SCAN+rVV10's energies, in the same gap, has (+1/0) shallow, under 0.01 eV from the conduction-band bottom by a hydrogen-like model.", "At a charge of +1, it has 2 O at 2.42 Å and 4 Sn at 3.56 Å, where Sr had 2 O at 2.56 Å and 4 Sn at 3.62 Å.", "In HSE06 some of the charge is in a band at a charge of 0, so that state is left out.", "The 4f electrons of Nd are held in the core, so any band edge, level or trapping that they would bring is left out. At a charge of −1 the extra electrons spread widely from each of the search's usual starting structures that settled in PBEsol, whose conduction band lies too low. So three distorted starting structures were relaxed again at a k-point where that band lies 0.44 eV higher. None gave a settled structure with those electrons localised in the gap. A DX centre isn't ruled out.", "These further numbers aren't settled. A state at a charge of 0 isn't counted, since some of the charge is in a band. If it is counted, then by HSE06's own states, at +1 and 0, (+1/0) lies 0.45 eV inside the conduction band. The energy of so spread an electron depends on the cell. At its one k-point, the perfect crystal's lowest empty level lies 0.64 eV above the conduction-band bottom, and the electron gains up to 0.10 eV by exchange with itself.", "With so narrow a gap in r²SCAN the bands are far from parabolic, so the band mass is rough, and so is a shallow level's depth. Only the nearest neighbours are listed, so longer bonds may be left out.", "In r²SCAN+rVV10 the crystal's bands meet or nearly do, so its step to the valence-band top is rough.", "The remaining notes are on the crystal's structure and ground state.", "The ground state's bands, in r²SCAN+rVV10, touch or overlap only slightly, and that functional can close a real gap."]}, "run_times": {"this_property": ["Our DFT code, r²SCAN single point, 2 runs (5 atoms): 6 s (5×5×5 k-mesh) and 9 s (686 k-points) on 4 vCPUs (AMD EPYC).", "Our DFT code, r²SCAN single point with band energies, 4 runs (5 atoms): from 5 s (128 k-points, bands at 4 k-points) to 22 s (500 k-points, bands at 204 k-points) on 4 vCPUs (AMD EPYC), summing to 47 s.", "Our DFT code, HSE06 single point (5 atoms, 108 k-points): 8 s on 16 vCPUs (AMD EPYC).", "Our DFT code, HSE06 single point with band energies, 3 runs (5 atoms, 108 k-points, bands at 2 k-points): 16 to 23 s each on 16 vCPUs (AMD EPYC), summing to 59 s.", "Our DFT code, r²SCAN DFPT permittivity and Born charges with their ground state (5 atoms, 54 k-points): 31 s on 4 vCPUs (AMD EPYC).", "Our DFT code, r²SCAN DFPT Γ-point phonons with their ground state (5 atoms, 54 k-points): 1.8 min on 4 vCPUs (AMD EPYC).", "pydefect, finite-size charge corrections, 8 runs: 2 to 3 s each on 4 vCPUs (Intel Xeon), summing to 18 s.", "Its runs, timed or not, include those on the perfect crystal, and the semilocal search for the defect's structures."]}}